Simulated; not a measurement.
{"formula": "La3Cu4Zn2", "space_group": "C2/m", "property": "plasma frequency and Fermi velocity", "method": {"name": "r²SCAN", "program": "The DFT code and BoltzTraP2 26.3.1", "known_error": "In our tests on 28 metals, its plasma frequencies missed the measured ones by 13% in the median and were mostly too high, most of all in the magnets Fe and FeSn, at 1.7 and 2.6 times the measured."}, "notes": ["BoltzTraP2 interpolated the bands from 2341 irreducible k-points. The sums over the Fermi surface are at 300 K, without spin–orbit coupling. The plasma frequency is Drude's, unscreened. All electrons are taken to have one mean free path λ, which isn't calculated. Correlations that make electrons heavier are left out."], "values": {"plasma_frequency_eV": 4.33, "rms_fermi_velocity_1e5_m_per_s": 4.83, "resistivity_times_mean_free_path_1e-16_ohm_m2": 13.9, "lowest_plasma_frequency_eV": 3.68, "highest_plasma_frequency_eV": 4.71, "resistivity_times_mean_free_path_along_best_axis_1e-16_ohm_m2": 12.0, "resistivity_times_mean_free_path_along_worst_axis_1e-16_ohm_m2": 18.0}, "structure": {"cell": {"a": 10.938, "b": 4.356, "c": 8.507, "beta": 108.61}, "sites": [["La", "2a", 0, 0, 0], ["La", "4i", 0.3393, 0, 0.327], ["Cu", "4i", 0.0623, 0, 0.3964], ["Cu", "4i", 0.2779, 0, 0.9446], ["Zn", "4i", 0.3804, 0, 0.7147]], "relaxed_in": "r²SCAN", "starting_structure": "a calculated one from the Alexandria database"}, "ground_state": {"method": "r²SCAN", "program": "dft", "energy_above_hull_meV_per_atom": 16, "magnetic_order": "none"}, "notes_on_the_results": {"notes": ["The plasma frequency is 4.71 eV along b, 4.52 at 13° from [10−1] and 3.68 at 2° from [101], with a root mean square of 4.33. On their own k-mesh, these sums have 0.66 states per eV and atom at the Fermi level.", "The resistivity times λ is 12.0 × 10⁻¹⁶ Ω m² along b, 13.1 at 9° from [10−1] and 18.0 at 6° from [101], with a harmonic mean of 13.9."]}, "run_times": {"this_property": ["r²SCAN single point with band energies, 8 runs (9 atoms, 240 k-points): from 14 s (bands at 134 k-points) to 45 s (bands at 1,171 k-points) on 16 vCPUs (AMD EPYC), summing to 3.5 min.", "BoltzTraP2, band interpolation and Boltzmann transport, 4 runs (9 atoms, 7 bands): from 4 s (134 irreducible k-points) to 28 s (2,341 irreducible k-points) on 4 vCPUs (Intel Xeon), summing to 49 s.", "Together these used 60 vCPU-minutes."]}}